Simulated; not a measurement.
{"formula": "La2CuInSe5", "space_group": "Cmc2_1", "property": "band gap under pressure", "method": {"name": "r²SCAN, from cells of slightly less and more volume with the shape and atoms relaxed, at 0 K", "program": "dft", "known_error": "In our tests of r²SCAN on nine mostly stiff crystals without moments, the gap's dE/d ln V was on average 1.0 eV from the measured one and its dE/dP 7 meV per GPa, though a soft crystal's error per GPa can be many times that."}, "notes": ["The remaining notes are on the crystal's structure and ground state.", "r²SCAN puts Cu's and Ag's filled d levels too high, so such a compound's gap is typically 0.6 to 1.1 eV too narrow, and can close."], "structure": {"cell": {"a": 4.123, "b": 17.477, "c": 12.212}, "sites": [["La", "4a", 0, 0.112, 0], ["La", "4a", 0, 0.1212, 0.3847], ["Cu", "4a", 0, 0.4971, 0.7048], ["In", "4a", 0, 0.1907, 0.6851], ["Se", "4a", 0, 0.042, 0.6297], ["Se", "4a", 0, 0.2899, 0.0284], ["Se", "4a", 0, 0.2999, 0.3395], ["Se", "4a", 0, 0.3524, 0.6873], ["Se", "4a", 0, 0.4968, 0.4008]], "relaxed_in": "r²SCAN", "starting_structure": "a calculated one from the Alexandria database"}, "values": {"gap_slope_with_pressure_meV_per_GPa": 24.6, "gap_slope_with_log_volume_eV": -1.72, "least_direct_gap_slope_with_log_volume_eV": -1.72, "hydrostatic_bulk_modulus_GPa": 69.9}, "ground_state": {"method": "r²SCAN", "program": "dft", "energy_above_hull_meV_per_atom": 43, "band_gap_eV": 0.16, "magnetic_order": "none"}, "notes_on_the_results": {"notes": ["With 1% less and more volume (steps of 0.01 in ln V), and the shape and atoms relaxed, the pressure changes by +0.71 and −0.68 GPa, which is a bulk modulus of 69.9 GPa. Each 1% of volume changes a by 0.30%, b by 0.27% and c by 0.43%.", "The r²SCAN gap changes by +17 meV when squeezed and by −17 meV when stretched, so dE/d ln V is −1.72 eV and dE/dP is 24.6 meV per GPa.", "The gap stays direct, so the least direct gap has nearly the same slope.", "The remaining notes are on the crystal's structure and ground state.", "Another structure of this formula, a measured one (COD 2215469) in space group Pnma, lies 43 meV per atom below the crystal."]}, "run_times": {"this_property": ["r²SCAN relaxation in a fixed cell, 6 runs (18 atoms, 120 k-points): from 14 s (1 step) to 50 s (5 steps) on 16 vCPUs (AMD EPYC), summing to 3.2 min.", "r²SCAN single point with band energies, 3 runs (18 atoms, 81 k-points, bands at 86 k-points): 20 to 27 s each on 16 vCPUs (AMD EPYC), summing to 74 s.", "Together these used 71 vCPU-minutes."]}}